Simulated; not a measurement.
{"material": "amorphous Ge₄₉Sb₁₅S₃₆", "nominal_atomic_percent": {"Ge": 49.0, "S": 36.0, "Sb": 15.0}, "how_its_cells_were_made": "A learned potential (a NEP) cooled 6 melts of about 100 atoms (starting temperature 1200 K) at 0.7 K/ps, under 0.3 GPa, and another, PET-MAD, annealed them. VASP, in r²SCAN+rVV10 without spin, then relaxed each glass's atoms and volume at 0 K. The melts were cooled under a load, which was chosen to bring six trial glasses near their measured densities. So fast a quench leaves more disorder than a real glass has, and the composition may really crystallise or unmix.", "cell": "Number 4 of 6. One cell's values scatter about the glass's.", "atoms_in_the_cell": {"Ge": 50, "S": 37, "Sb": 16}, "structure": {"method": "A learned potential's quench, last relaxed in r²SCAN+rVV10 by our DFT code.", "cubic_cell_side_angstrom": 13.58, "positions_angstrom": {"Ge": [[7.43, 5.59, 1.22], [9.85, 0.29, 10.84], [1.46, 9.41, 2.61], [12.5, 10.2, 13.58], [5.79, 7.33, 6.38], [0.12, 5.17, 11.88], [6.24, 12.66, 10.48], [3.47, 7.69, 4.6], [3.88, 4.38, 6.83], [8.99, 12.07, 3.26], [1.98, 8.03, 10.73], [6.16, 0.26, 1.8], [6.72, 4.91, 4.57], [12.58, 9.58, 11.15], [8.91, 9.68, 3.96], [0.65, 1.41, 2.47], [7.59, 0.85, 11.63], [11.23, 7.53, 11.06], [9.78, 11.5, 10.37], [9.45, 4.67, 2.3], [3.03, 12.66, 8.14], [12.87, 4.27, 0.53], [2.56, 2.89, 8.45], [5.32, 10.98, 4.46], [8.11, 1.03, 0.49], [10.17, 1.03, 8.49], [3.19, 11.16, 3.05], [11.41, 12.35, 0.54], [2.04, 4.5, 10.41], [3.7, 8.57, 0.06], [10.03, 5.83, 4.45], [6.76, 2.6, 10.07], [3.91, 10.7, 6.68], [0.53, 1.36, 8.92], [3.84, 13.31, 10.42], [11.49, 8.21, 1.19], [4.46, 4.47, 0.46], [3.21, 3.92, 3.55], [5.46, 8.47, 10.19], [0.33, 10.62, 5.77], [13.05, 6.38, 2.02], [11.62, 0.68, 12.51], [9.76, 8.01, 5.63], [3.44, 0.54, 4.7], [13.4, 7.2, 6.03], [9.26, 6.31, 8.58], [8.72, 9.96, 12.09], [12.58, 3.64, 6.1], [4.32, 2.16, 10.07], [9.4, 2.16, 5.01]], "S": [[11.97, 11.32, 9.95], [7.99, 3.19, 3.41], [0.9, 7.27, 12.53], [5.0, 3.25, 5.13], [12.35, 5.88, 4.18], [10.14, 4.23, 6.12], [10.61, 6.85, 13.14], [4.81, 6.61, 12.76], [9.35, 8.16, 10.02], [2.61, 5.6, 5.39], [2.23, 9.13, 6.24], [1.06, 10.45, 0.62], [1.87, 12.24, 4.62], [1.22, 3.15, 1.07], [6.64, 3.77, 0.1], [2.93, 6.44, 9.55], [6.69, 9.16, 4.19], [3.79, 0.88, 7.0], [3.61, 9.53, 11.26], [13.14, 9.6, 3.79], [5.28, 9.26, 7.88], [11.48, 8.32, 6.96], [5.54, 9.77, 0.92], [0.59, 9.24, 9.57], [9.38, 8.48, 2.06], [8.04, 7.73, 7.14], [12.09, 2.34, 8.23], [10.68, 12.94, 7.06], [13.41, 5.31, 7.47], [3.51, 3.38, 11.83], [1.72, 2.2, 4.47], [5.69, 5.91, 2.68], [0.76, 12.92, 7.96], [5.55, 5.45, 7.86], [4.35, 1.6, 1.68], [9.77, 4.07, 11.23], [6.79, 10.43, 10.74]], "Sb": [[6.8, 13.25, 4.36], [0.41, 1.63, 11.62], [2.79, 13.18, 1.04], [2.1, 6.9, 2.24], [7.65, 5.12, 10.52], [11.52, 1.99, 3.08], [7.74, 1.99, 7.64], [11.62, 12.73, 3.24], [8.79, 11.96, 0.56], [1.67, 12.71, 11.87], [5.3, 12.03, 13.57], [6.74, 12.87, 7.76], [7.22, 7.23, 12.7], [11.74, 5.15, 9.93], [9.1, 11.22, 7.8], [10.5, 2.65, 0.44]]}}, "density": {"method": "The volume that VASP's r²SCAN+rVV10 gave after the learned potential's quench.", "known_error": "It was about 4% under the measured density in 32 chalcogenide glasses and films.", "g_per_cm3": 4.49}, "thermal_conductivity": {"method": "Calculated by the harmonic theory of Allen and Feldman, in r²SCAN+rVV10 without spin, by our plane-wave PAW DFT code. That relaxed the cell's atoms again at its volume, to 0.003 eV/Å, and found its force constants by perturbation theory, at 300 eV and Γ. They were interpolated to 4×4×4 wavevectors. The long-ranged forces of the Born charges are left out in this cell, where the filled and empty levels at that k-point, which may be a defect's, lie within 0.5 eV, and the levels there are smeared by 0.05 eV. A mode's diffusivity sums its couplings to the others by the heat flux, and we gave that sum's delta function a Gaussian's standard deviation of 0.48 meV, which is four spacings of the lower half of the modes. The modes have Bose–Einstein statistics, and the structure is frozen at every temperature. Anharmonicity, the long free paths of sound waves, any electrons' heat and a film's interfaces are left out.", "known_error": "It usually reads low, and it failed its check on changes. For about 35 chalcogenide glasses and films at room temperature, it gave a median of about 0.75 of the measured value, and 0.6 to 1.15 for eight in ten. Most bulk selenides read about 0.7, as did Ge₂Sb₂Te₅, the best-measured film, while one laboratory's films and two Te-rich glasses mostly read high. It followed the changes among bulk Ge–Ga–Se glasses, but among like tellurides it did worse than assuming none. Other temperatures are unchecked, and many such glasses soften or crystallise below 600 K.", "at_300_k_w_per_m_k": 0.228, "along_x_y_and_z_at_300_k_w_per_m_k": [0.239, 0.223, 0.223], "by_temperature_w_per_m_k": {"100 K": 0.197, "150 K": 0.214, "200 K": 0.222, "250 K": 0.226, "300 K": 0.228, "400 K": 0.231, "500 K": 0.232, "600 K": 0.232}}, "run_times": ["r²SCAN+rVV10 relaxation, perturbation theory and Allen–Feldman sums in our DFT code (103 atoms): 593 s on 16 vCPUs (AMD EPYC)."]}